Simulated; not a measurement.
{"formula": "Ag5Mg3F12", "space_group": "P-62m", "property": "band gap", "method": {"name": "HSE06, without phonons or spin–orbit coupling", "program": "dft", "known_error": "In our tests HSE06 and r²SCAN disagreed on which magnets are half-metals, as on Co₂MnSi and Co₂FeSi, and we have no test of one spin's gap against measurement."}, "notes": ["HSE06 exaggerates a metal's splitting of the spins, and can make a half-metal of one that really has no such gap, or no moments.", "The calculation keeps the crystal's symmetry, so it could miss a gap that needs orbitals or charges to order, or atoms to pair.", "The remaining notes are on the crystal's structure and ground state.", "Without a U, r²SCAN can turn an insulating oxide or halide with moments into a metal.", "r²SCAN can give a metal moments that are too large, or that the real one lacks, and can choose the wrong order."], "caution": "The crystal's structure or ground state is in some doubt; see the notes after the results.", "values": {"band_gap_eV": 0.0, "gap_of_one_spin_eV": 3.96, "sizes_of_the_largest_moments_within_atomic_spheres_μB": {"Ag": 0.14}}, "structure": {"cell": {"a": 9.786, "c": 3.083}, "sites": [["Ag", "2c", "1/3", "2/3", 0], ["Ag", "3f", 0.2782, 0, 0], ["Mg", "3g", 0.6592, 0, 0.5], ["F", "3f", 0.5319, 0, 0], ["F", "3f", 0.7946, 0, 0], ["F", "6k", 0.213, 0.4459, 0.5]], "relaxed_in": "r²SCAN", "starting_structure": "a calculated one from the Alexandria database"}, "ground_state": {"method": "r²SCAN", "program": "dft", "energy_above_hull_meV_per_atom": 33, "band_gap_eV": 0.0, "magnetic_order": "ferromagnetic", "kind_of_order_is_decided_in_this_method": false}, "notes_on_the_results": {"notes": ["It is a half-metal in HSE06: the majority spin has a gap of 3.96 eV, with the Fermi level about 0.4 eV above the gap's lower edge.", "In r²SCAN it is a half-metal too.", "The remaining notes are on the crystal's structure and ground state.", "The magnetic order is undecided, since the lowest states are too close to rank with confidence."]}, "run_times": {"this_property": ["HSE06 single point with band energies (20 atoms, 81 k-points, bands at 8 k-points, spin-polarised): 10 min on 16 vCPUs (AMD EPYC).", "PBEsol+U single point (20 atoms, 20 k-points, spin-polarised): 11 s on 4 vCPUs (AMD EPYC).", "HSE06 single point (20 atoms, 81 k-points, spin-polarised): 7.5 min on 16 vCPUs (AMD EPYC).", "Together these used 4.7 vCPU-hours."]}}